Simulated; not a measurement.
{"material": "amorphous SiO₂/largely crystalline HfO₂ with an oxide layer of 75% Ti and 25% Ge", "family": "dipole layers between amorphous silica and largely crystalline hafnia", "design": {"dopant": "Ti", "codopant": "Ge", "share": 25}, "added_cations_1e14_per_cm2": {"Ge": 1.81, "Ti": 5.44}, "method": "Learned potentials made this structure. NEP89 quenched the two films, and PET-MAD relaxed them, and then, with every mass set to 25 u, melted the middle of the stack at 5000 K, held it at 3200 K for 4.5 ps, cooled it to 1400 K in 9 ps and then to 100 K, and relaxed it. r²SCAN at 500 eV (PAW, Γ point, dipole correction) then relaxed it for up to 12 steps, towards 0.12 eV/Å. Atoms tagged 0 stayed where the potentials put them, and those tagged 2 moved as one body. The undoped stacks' and crystalline oxides' values were calculated beforehand in the DFT code, with the same PAW files. A threshold shift is the vacuum step of a blank, which is the same stack with a layer of HfO₂, less this stack's.", "check_against_measurements": "This method missed its check: for six elements, differences between mean shifts were 0.32 V off, where 0.25 was allowed and predicting no change gives 0.44. That supports a large change's direction, and not its size. The other quantities are unchecked. No measured shift was compared for Ge. Measured with Ti alone, in other stacks: about +0.25 V for 1 nm of its oxide (Maeng et al., Applied Physics Letters 96, 082905, 2010).", "limits": "There is no silicon channel, gate metal or fixed charge, and the layer was put at the interface by hand. The potentials have no explicit long-range electrostatics. PET-MAD's energies favour large dipoles more than r²SCAN's do, so it probably exaggerates differences between layers. The slab's free faces can set its gap. The melt's height is fixed by an assumed volume for each oxide, which the added thickness mostly repeats.", "note": "This is one small glass. Its step scatters from glass to glass by 0.6 to 1.2 V, depending on the layer, so only the mean of many is a prediction. A state's shares are as the DFT code divides it among the atoms, and another division would give other shares.", "zero_of_the_shifts": "The blank only adds HfO₂ to HfO₂, which should shift nothing, yet its vacuum step lies 0.26 ± 0.05 V from that of the stack with no layer, for an unknown cause. So the zero of these shifts is unsure by about that much, and those from the blank were mostly more negative than the measured ones. This layer's mean shift is negative from the blank and positive from the stack with no layer, so the calculation doesn't show which way it moves a threshold.", "threshold_shift_of_all_cells_V": {"mean": -0.078, "standard_error": 0.054, "cells": 124, "mean_from_the_stack_with_no_layer": 0.187}, "r2SCAN": {"vacuum_step_hafnia_less_silica_eV": -1.363, "slab_gap_eV": 3.133, "highest_filled_state_shares": {"O": 0.95, "Si": 0.0, "Hf": 0.04, "Ti": 0.0, "Ge": 0.0}, "lowest_empty_state_shares": {"O": 0.2, "Si": 0.0, "Hf": 0.02, "Ti": 0.78, "Ge": 0.0}, "threshold_shift_V": 0.567, "largest_force_left_eV_per_angstrom": 0.105, "dopants": {"Ge": {"effective_coordination_number": 3.89, "oxygen_bond_angstrom": 1.757, "share_of_its_oxygens_on_Si": 0.25, "share_of_its_oxygens_on_Hf": 0.5}, "Ti": {"effective_coordination_number": 4.13, "oxygen_bond_angstrom": 1.854, "share_of_its_oxygens_on_Si": 0.33, "share_of_its_oxygens_on_Hf": 0.38}}, "Si_O_Si_bridges": 43, "oxygens_on_one_Si": 10, "O_O_bonds": 0}, "structure_from_the_learned_potentials": {"cell_angstrom": [10.5, 10.5, 29.0], "elements": "O Si O O Si O O O Si O O O Si Si O O Si O O Si Si Si O O O O O O O Si Si O O Si O Si Si O Si O O O O O O O Si O O Si O Si O Si O Si O O O Si O O O Si O O Si Si O O O O O O Hf O O Hf O Hf O Hf O O Hf O O O O O O Hf O O Hf Hf O O Hf O Hf O O O O O O Hf Hf Hf O Hf O Hf Hf O Hf O O O O Hf O O O Hf Hf O O Hf O O O Hf O O Hf O O O Hf O O O O Ti Ti O O Ti O Ti O Ge O O O O O O Ge O O O Ti O O Ti", "tags": "111010011110011110000000011011011100110100001000111110100110100100001011222122221211212122112121111122112111112221121122112212211222121112221221111111111111111111111111", "positions_angstrom": [[0.957, 7.344, 13.256], [7.851, 8.012, 11.707], [5.899, 6.085, 9.198], [5.727, 4.44, 7.392], [3.883, 6.638, 13.522], [9.86, 3.636, 5.992], [4.069, 10.345, 7.731], [7.667, 7.252, 10.275], [0.283, 2.606, 15.038], [6.899, 3.803, 9.742], [6.391, 8.459, 12.192], [3.89, 1.062, 5.388], [5.192, 7.603, 6.176], [5.649, 1.184, 11.05], [2.233, 3.035, 11.866], [1.564, 4.066, 9.594], [1.632, 5.667, 9.295], [2.062, 2.992, 5.741], [9.553, 6.292, 6.15], [6.739, 4.906, 8.55], [4.602, 10.347, 6.186], [10.162, 10.208, 6.618], [0.714, 2.523, 7.928], [4.682, 3.587, 5.304], [3.867, 2.398, 7.647], [4.931, 10.275, 11.418], [10.207, 3.936, 15.857], [0.279, 1.008, 5.821], [8.84, 2.144, 9.191], [8.367, 8.497, 9.439], [3.622, 2.554, 6.027], [1.098, 6.388, 10.679], [4.76, 2.256, 11.836], [4.909, 8.672, 11.579], [6.201, 0.14, 6.353], [4.479, 6.776, 9.02], [1.291, 6.071, 12.286], [0.624, 1.675, 10.33], [4.22, 1.172, 8.673], [3.065, 1.573, 9.768], [7.399, 4.626, 5.416], [4.439, 8.884, 5.478], [8.222, 4.952, 7.863], [5.248, 6.187, 5.382], [5.618, 1.223, 9.414], [1.017, 6.368, 7.858], [5.783, 4.693, 5.799], [9.318, 7.638, 8.486], [0.236, 4.918, 12.714], [9.496, 3.9, 12.853], [5.422, 6.096, 13.719], [1.947, 2.638, 10.338], [8.328, 7.135, 12.982], [8.778, 4.847, 6.316], [4.524, 7.962, 10.169], [7.301, 9.563, 6.856], [8.658, 9.953, 6.077], [9.987, 2.552, 13.632], [2.874, 5.689, 12.616], [10.303, 7.266, 7.242], [7.209, 1.592, 11.278], [10.142, 0.188, 8.172], [4.367, 7.405, 7.547], [7.953, 2.759, 10.394], [7.586, 9.566, 8.458], [0.325, 8.695, 6.588], [10.347, 1.604, 8.94], [0.586, 2.57, 6.313], [8.921, 3.571, 11.4], [6.732, 8.081, 6.453], [8.762, 9.19, 10.919], [3.226, 5.842, 9.222], [8.828, 9.476, 21.682], [5.329, 6.754, 21.881], [1.83, 8.228, 23.266], [5.461, 5.577, 18.148], [3.571, 1.832, 23.69], [0.076, 0.391, 22.16], [5.322, 4.224, 21.684], [0.076, 5.64, 22.167], [6.85, 3.646, 15.997], [5.331, 8.227, 23.271], [8.274, 4.529, 13.777], [4.719, 2.99, 14.307], [7.077, 0.39, 22.168], [3.627, 0.125, 19.998], [7.075, 1.829, 23.696], [1.905, 5.311, 17.942], [0.079, 9.523, 23.634], [1.827, 6.753, 21.879], [5.334, 0.02, 18.038], [8.77, 4.08, 19.57], [1.825, 1.504, 21.874], [7.06, 8.114, 19.524], [8.823, 2.976, 23.271], [1.819, 9.261, 19.578], [1.88, 2.769, 17.769], [2.96, 0.757, 13.566], [7.118, 1.428, 18.331], [7.617, 6.131, 15.806], [1.823, 2.975, 23.268], [7.082, 9.523, 23.644], [8.756, 5.37, 17.926], [8.827, 0.236, 18.105], [3.578, 7.083, 23.69], [3.687, 1.306, 16.304], [7.011, 8.712, 16.382], [5.418, 4.122, 19.553], [0.059, 1.355, 18.11], [3.633, 6.702, 18.447], [0.075, 1.828, 23.692], [3.577, 5.64, 22.165], [8.828, 6.754, 21.88], [3.549, 1.418, 18.382], [1.777, 4.005, 19.581], [8.826, 1.506, 21.878], [0.137, 6.78, 18.16], [0.114, 8.119, 19.765], [3.581, 9.526, 23.642], [0.08, 7.081, 23.695], [8.662, 2.817, 17.761], [8.866, 9.244, 19.526], [5.334, 9.474, 21.685], [5.327, 1.502, 21.882], [7.128, 5.296, 20.096], [8.83, 8.227, 23.268], [7.076, 5.639, 22.169], [0.082, 5.402, 19.906], [0.077, 0.125, 19.979], [3.576, 0.39, 22.164], [7.066, 4.272, 23.645], [1.833, 9.475, 21.681], [1.821, 0.221, 18.129], [5.323, 2.978, 23.27], [7.041, 0.134, 19.992], [8.967, 7.897, 17.94], [5.328, 9.183, 19.615], [8.817, 4.226, 21.687], [7.08, 7.08, 23.696], [1.823, 4.224, 21.685], [7.016, 7.126, 17.664], [0.068, 4.272, 23.641], [3.572, 4.275, 23.642], [7.114, 2.832, 19.783], [3.928, 8.077, 12.732], [3.457, 2.427, 13.074], [8.471, 4.327, 16.38], [0.44, 6.71, 16.095], [4.538, 9.509, 15.262], [2.204, 4.071, 16.437], [0.056, 2.846, 19.559], [5.285, 2.72, 15.946], [3.603, 8.073, 19.942], [1.436, 7.535, 14.954], [3.565, 5.388, 20.014], [1.938, 7.848, 18.058], [1.846, 3.108, 14.817], [6.502, 1.085, 16.142], [0.184, 1.366, 16.042], [5.334, 2.601, 18.04], [5.83, 9.946, 16.327], [3.085, 6.762, 14.969], [1.672, 9.227, 15.291], [3.511, 2.903, 19.758], [2.998, 10.471, 15.174], [3.891, 4.113, 16.444], [5.074, 7.996, 17.872], [7.268, 6.041, 14.032]]}, "structure_after_r2SCAN": {"cell_angstrom": [10.5, 10.5, 29.0], "elements": "O Si O O Si O O O Si O O O Si Si O O Si O O Si Si Si O O O O O O O Si Si O O Si O Si Si O Si O O O O O O O Si O O Si O Si O Si O Si O O O Si O O O Si O O Si Si O O O O O O Hf O O Hf O Hf O Hf O O Hf O O O O O O Hf O O Hf Hf O O Hf O Hf O O O O O O Hf Hf Hf O Hf O Hf Hf O Hf O O O O Hf O O O Hf Hf O O Hf O O O Hf O O Hf O O O Hf O O O O Ti Ti O O Ti O Ti O Ge O O O O O O Ge O O O Ti O O Ti", "tags": "111010011110011110000000011011011100110100001000111110100110100100001011222122221211212122112121111122112111112221121122112212211222121112221221111111111111111111111111", "positions_angstrom": [[1.123, 7.532, 13.14], [7.888, 8.147, 11.682], [5.923, 6.113, 9.181], [5.727, 4.44, 7.392], [4.002, 6.747, 13.472], [9.86, 3.636, 5.992], [4.069, 10.345, 7.731], [7.664, 7.325, 10.291], [0.626, 2.918, 14.894], [6.919, 3.835, 9.764], [6.435, 8.63, 12.136], [3.89, 1.062, 5.388], [5.192, 7.603, 6.176], [5.683, 1.262, 10.989], [2.287, 3.124, 11.815], [1.524, 4.097, 9.583], [1.665, 5.684, 9.261], [2.062, 2.992, 5.741], [9.553, 6.292, 6.15], [6.739, 4.906, 8.55], [4.602, 10.347, 6.186], [10.162, 10.208, 6.618], [0.714, 2.523, 7.928], [4.682, 3.587, 5.304], [3.867, 2.398, 7.647], [4.912, 10.375, 11.348], [10.548, 4.254, 15.685], [0.279, 1.008, 5.821], [8.854, 2.173, 9.187], [8.393, 8.526, 9.424], [3.622, 2.554, 6.027], [1.224, 6.52, 10.604], [4.827, 2.411, 11.698], [4.938, 8.772, 11.532], [6.201, 0.14, 6.353], [4.479, 6.776, 9.02], [1.427, 6.231, 12.202], [0.635, 1.696, 10.328], [4.22, 1.172, 8.673], [3.067, 1.582, 9.764], [7.399, 4.626, 5.416], [4.439, 8.884, 5.478], [8.222, 4.952, 7.863], [5.248, 6.187, 5.382], [5.647, 1.266, 9.356], [1.017, 6.368, 7.858], [5.783, 4.693, 5.799], [9.318, 7.638, 8.486], [0.342, 5.102, 12.591], [9.645, 4.048, 12.773], [5.536, 6.233, 13.668], [1.955, 2.666, 10.315], [8.397, 7.297, 12.951], [8.778, 4.847, 6.316], [4.524, 7.97, 10.176], [7.301, 9.563, 6.856], [8.658, 9.953, 6.077], [10.244, 2.75, 13.551], [2.999, 5.8, 12.555], [10.303, 7.266, 7.242], [7.248, 1.623, 11.258], [10.142, 0.188, 8.172], [4.367, 7.405, 7.547], [7.995, 2.805, 10.4], [7.586, 9.566, 8.458], [0.325, 8.695, 6.588], [10.347, 1.604, 8.94], [0.586, 2.57, 6.313], [8.975, 3.637, 11.383], [6.732, 8.081, 6.453], [8.826, 9.262, 10.862], [3.268, 5.782, 9.177], [9.177, 9.899, 21.481], [5.678, 7.176, 21.68], [2.178, 8.65, 23.066], [5.776, 5.966, 17.958], [3.92, 2.254, 23.489], [0.424, 0.814, 21.959], [5.671, 4.647, 21.483], [0.424, 6.063, 21.966], [7.131, 4.02, 15.883], [5.68, 8.649, 23.07], [8.482, 4.692, 13.756], [5.025, 3.297, 14.096], [7.426, 0.812, 21.967], [3.974, 0.542, 19.806], [7.423, 2.252, 23.495], [2.251, 5.711, 17.732], [0.428, 9.945, 23.433], [2.176, 7.176, 21.678], [5.666, 0.399, 17.836], [9.107, 4.476, 19.38], [2.174, 1.926, 21.674], [7.37, 8.532, 19.358], [9.172, 3.399, 23.07], [2.151, 9.659, 19.385], [2.221, 3.181, 17.58], [3.172, 1.021, 13.493], [7.446, 1.816, 18.126], [7.85, 6.461, 15.679], [2.172, 3.398, 23.067], [7.431, 9.946, 23.443], [9.121, 5.725, 17.724], [9.165, 0.629, 17.921], [3.927, 7.506, 23.489], [4.013, 1.665, 16.134], [7.341, 9.083, 16.236], [5.752, 4.517, 19.349], [0.402, 1.748, 17.954], [3.947, 7.112, 18.252], [0.424, 2.251, 23.491], [3.925, 6.063, 21.964], [9.176, 7.176, 21.679], [3.879, 1.83, 18.197], [2.122, 4.418, 19.379], [9.174, 1.929, 21.677], [0.442, 7.172, 18.016], [0.439, 8.546, 19.593], [3.93, 9.948, 23.441], [0.429, 7.503, 23.494], [9.008, 3.182, 17.558], [9.181, 9.648, 19.34], [5.683, 9.896, 21.484], [5.676, 1.925, 21.681], [7.481, 5.72, 19.876], [9.178, 8.65, 23.067], [7.425, 6.061, 21.968], [0.428, 5.814, 19.719], [0.426, 0.547, 19.781], [3.925, 0.812, 21.964], [7.415, 4.694, 23.444], [2.182, 9.897, 21.48], [2.172, 0.604, 17.931], [5.672, 3.4, 23.069], [7.368, 0.556, 19.791], [9.264, 8.265, 17.808], [5.643, 9.588, 19.429], [9.166, 4.648, 21.486], [7.429, 7.502, 23.495], [2.172, 4.647, 21.484], [7.326, 7.5, 17.515], [0.417, 4.694, 23.44], [3.92, 4.697, 23.441], [7.454, 3.241, 19.569], [4.001, 8.207, 12.737], [3.609, 2.699, 12.998], [8.802, 4.652, 16.207], [0.584, 7.062, 15.965], [4.82, 9.841, 15.125], [2.554, 4.493, 16.231], [0.395, 3.262, 19.371], [5.594, 3.045, 15.732], [3.922, 8.479, 19.752], [1.616, 7.804, 14.818], [3.891, 5.803, 19.814], [2.246, 8.242, 17.872], [2.174, 3.453, 14.631], [6.816, 1.442, 15.924], [0.587, 1.681, 15.898], [5.658, 2.974, 17.858], [6.152, 10.303, 16.145], [3.186, 6.856, 14.919], [1.97, 9.468, 15.129], [3.848, 3.32, 19.571], [3.257, 10.772, 15.102], [4.235, 4.468, 16.241], [5.391, 8.387, 17.691], [7.389, 6.17, 13.98]]}, "run_times": ["melt and quench of 2 cells with the learned potential PET-MAD, 64 runs (168 atoms): 2,078 to 5,121 s each on 4 vCPUs (AMD EPYC, Intel Xeon).", "r²SCAN relaxation, 128 runs (168 atoms): 101 to 669 s each on 16 vCPUs (AMD EPYC, Intel Xeon).", "HSE06 single point, 4 runs (168 atoms): 376 to 597 s each on 16 vCPUs (AMD EPYC)."]}